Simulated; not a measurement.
{"material": "amorphous SiO₂/largely crystalline HfO₂ with an oxide layer of 50% Tm and 50% Zr", "family": "dipole layers between amorphous silica and largely crystalline hafnia", "design": {"dopant": "Tm", "codopant": "Zr", "share": 50}, "added_cations_1e14_per_cm2": {"Tm": 3.63, "Zr": 3.63}, "method": "Learned potentials made this structure. NEP89 quenched the two films, and PET-MAD relaxed them, and then, with every mass set to 25 u, melted the middle of the stack at 5000 K, held it at 3200 K for 4.5 ps, cooled it to 1400 K in 9 ps and then to 100 K, and relaxed it. r²SCAN in our DFT code at 500 eV (PAW, Γ point, dipole correction) then relaxed it for up to 12 steps, towards 0.12 eV/Å. Atoms tagged 0 stayed where the potentials put them, and those tagged 2 moved as one body. The undoped stacks' and crystalline oxides' values were calculated beforehand in our DFT code, with the same PAW files. A threshold shift is the vacuum step of a blank, which is the same stack with a layer of HfO₂, less this stack's. The learned potential is poor for open 4f shells, so it melted Lu in place of Tm, and only the DFT relaxation tells the two apart. There Tm is trivalent, with its 4f electrons held in the core, so their levels are left out of the gap.", "check_against_measurements": "This method missed its check: for six elements, differences between mean shifts were 0.32 V off, where 0.25 was allowed and predicting no change gives 0.44. That supports a large change's direction, and not its size. The other quantities are unchecked. No measured shift was compared for Tm. No measured shift was compared for Zr.", "limits": "There is no silicon channel, gate metal or fixed charge, and the layer was put at the interface by hand. The potentials have no explicit long-range electrostatics. PET-MAD's energies favour large dipoles more than r²SCAN's do, so it probably exaggerates differences between layers. The slab's free faces can set its gap. The melt's height is fixed by an assumed volume for each oxide, which the added thickness mostly repeats.", "note": "This is one small glass. Its step scatters from glass to glass by 0.6 to 1.2 V, depending on the layer, so only the mean of many is a prediction. A state's shares are as our DFT code divides it among the atoms, and another division would give other shares.", "caution": "Some of these results are doubtful; see the notes after them.", "zero_of_the_shifts": "The blank only adds HfO₂ to HfO₂, which should shift nothing, yet its vacuum step lies 0.26 ± 0.05 V from that of the stack with no layer, for an unknown cause. So the zero of these shifts is unsure by about that much, and those from the blank were mostly more negative than the measured ones. This layer's mean shift is negative from the blank and positive from the stack with no layer, so the calculation doesn't show which way it moves a threshold.", "threshold_shift_of_all_cells_V": {"mean": -0.135, "standard_error": 0.071, "cells": 128, "mean_from_the_stack_with_no_layer": 0.13}, "r2SCAN": {"vacuum_step_hafnia_less_silica_eV": -1.748, "slab_gap_eV": 3.973, "highest_filled_state_shares": {"O": 0.93, "Si": 0.0, "Hf": 0.02, "Zr": 0.04, "Tm": 0.01}, "lowest_empty_state_shares": {"O": 0.39, "Si": 0.0, "Hf": 0.61, "Zr": 0.0, "Tm": 0.0}, "threshold_shift_V": 0.325, "largest_force_left_eV_per_angstrom": 0.113, "dopants": {"Tm": {"effective_coordination_number": 5.44, "oxygen_bond_angstrom": 2.2, "share_of_its_oxygens_on_Si": 0.14, "share_of_its_oxygens_on_Hf": 0.77}, "Zr": {"effective_coordination_number": 4.28, "oxygen_bond_angstrom": 2.022, "share_of_its_oxygens_on_Si": 0.39, "share_of_its_oxygens_on_Hf": 0.56}}, "Si_O_Si_bridges": 44, "oxygens_on_one_Si": 8, "O_O_bonds": 0}, "structure_from_the_learned_potentials": {"cell_angstrom": [10.5, 10.5, 29.0], "elements": "O O Si O O O O O O Si Si O Si Si Si O O O Si O O O Si O O O Si Si O O Si O O O Si O Si O O Si O O O O O Si O Si O Si Si O O Si Si Si O O O O O Si O O O O Si Si O O O O Hf Hf O Hf O O Hf O Hf O O Hf Hf O Hf O Hf O O O O O O Hf O O O O O Hf O Hf O O Hf Hf O O Hf O O O O O O O O O Hf O O O O Hf O O Hf Hf Hf O O Hf O Hf Hf O O O O O Hf O O Zr Zr O O Tm O O O Tm O O O O Tm O O O Tm Zr O Zr", "tags": "1000010001111101010001000001111010010001110111011001110010010001001010101112121211112221212222111111221111212121222121221211221211112222222211221111111111111111111111", "positions_angstrom": [[5.337, 4.418, 10.161], [2.27, 1.735, 8.416], [4.449, 5.534, 6.219], [8.019, 7.15, 5.226], [8.524, 3.012, 6.45], [9.674, 4.482, 11.112], [5.318, 6.712, 5.478], [0.569, 9.319, 8.666], [6.514, 10.289, 7.716], [3.167, 1.021, 9.567], [0.194, 7.618, 12.15], [5.64, 8.483, 9.632], [0.958, 1.514, 11.716], [9.534, 10.111, 13.014], [6.81, 8.898, 8.534], [6.187, 2.05, 13.09], [5.598, 1.404, 5.853], [8.308, 9.051, 9.167], [6.651, 0.181, 6.118], [6.735, 7.722, 7.424], [9.37, 0.597, 7.87], [3.416, 0.221, 13.271], [8.494, 4.187, 7.563], [1.124, 5.967, 8.342], [9.398, 8.479, 6.917], [2.342, 7.92, 7.195], [1.857, 1.486, 6.828], [9.389, 3.175, 10.225], [3.759, 8.831, 11.643], [1.76, 2.804, 12.283], [7.684, 1.987, 12.462], [7.057, 4.287, 8.263], [3.995, 4.297, 12.281], [2.818, 5.676, 6.124], [5.484, 4.293, 8.608], [3.343, 2.566, 10.295], [4.62, 2.615, 6.351], [8.17, 0.663, 5.681], [8.886, 5.684, 7.147], [4.389, 7.826, 10.456], [10.068, 9.095, 11.852], [5.179, 5.674, 17.911], [1.88, 10.378, 6.596], [3.103, 7.165, 9.717], [10.44, 1.942, 10.555], [1.741, 6.249, 9.836], [4.791, 5.529, 7.814], [2.825, 3.643, 11.331], [4.98, 6.678, 11.415], [1.972, 9.331, 7.83], [1.638, 6.504, 6.875], [7.959, 2.609, 10.928], [8.289, 0.489, 12.471], [5.244, 5.108, 11.603], [9.27, 1.555, 6.546], [6.573, 7.714, 5.804], [0.625, 7.014, 10.715], [0.367, 1.914, 6.269], [4.869, 4.063, 5.619], [4.497, 0.525, 10.522], [4.868, 2.918, 7.953], [9.285, 6.987, 6.265], [3.149, 9.836, 8.822], [6.654, 5.035, 12.342], [9.59, 3.572, 8.591], [6.321, 9.27, 5.331], [3.596, 10.444, 11.707], [9.541, 9.507, 8.173], [2.095, 0.472, 10.988], [3.066, 2.214, 6.031], [2.103, 4.862, 10.565], [0.346, 6.641, 5.873], [5.2, 4.3, 19.554], [8.692, 4.466, 19.586], [10.448, 0.629, 20.098], [3.397, 0.759, 22.237], [6.925, 0.624, 20.157], [8.647, 9.85, 21.758], [5.354, 9.79, 19.635], [6.896, 7.445, 23.771], [10.436, 1.853, 18.0], [0.114, 4.622, 15.574], [10.47, 5.709, 20.17], [3.564, 1.694, 18.12], [10.397, 6.006, 22.248], [3.393, 4.632, 23.722], [8.65, 3.342, 23.344], [5.258, 0.499, 18.115], [5.148, 8.593, 23.342], [6.905, 7.192, 16.191], [1.648, 7.122, 21.956], [5.146, 1.877, 21.951], [5.147, 7.124, 21.953], [3.395, 9.883, 23.705], [6.996, 2.404, 15.805], [8.654, 10.022, 19.672], [10.46, 1.93, 15.948], [10.198, 7.552, 16.62], [8.778, 0.656, 18.035], [10.145, 8.659, 19.508], [10.395, 7.444, 23.771], [3.397, 6.006, 22.248], [3.398, 0.227, 19.971], [1.681, 4.234, 19.666], [3.223, 6.219, 16.299], [6.995, 3.308, 19.605], [6.896, 6.009, 22.245], [5.211, 6.245, 15.662], [10.401, 2.192, 23.765], [3.4, 3.103, 19.8], [8.647, 8.596, 23.343], [1.948, 8.126, 18.705], [8.652, 4.601, 21.765], [1.651, 1.876, 21.946], [1.642, 9.848, 21.758], [5.033, 3.082, 17.894], [6.899, 9.888, 23.714], [4.744, 8.17, 18.649], [5.152, 9.849, 21.759], [10.402, 4.634, 23.722], [1.507, 9.846, 19.609], [3.397, 2.189, 23.771], [6.817, 5.737, 20.126], [8.29, 5.185, 14.747], [5.142, 4.598, 21.765], [5.146, 3.342, 23.346], [7.164, 8.748, 19.376], [6.897, 4.635, 23.716], [3.371, 6.78, 18.293], [8.959, 3.411, 15.563], [0.039, 7.016, 18.412], [3.423, 5.714, 20.028], [8.646, 7.125, 21.954], [10.399, 0.757, 22.238], [6.897, 2.195, 23.767], [1.647, 8.592, 23.342], [6.897, 0.759, 22.239], [3.399, 7.442, 23.774], [10.396, 9.886, 23.713], [8.648, 1.876, 21.951], [8.73, 5.999, 18.307], [10.43, 3.217, 19.577], [1.65, 3.341, 23.344], [1.647, 4.597, 21.763], [4.584, 7.6, 14.414], [5.206, 2.56, 14.863], [2.983, 8.652, 13.986], [1.613, 0.582, 18.017], [9.513, 6.761, 12.919], [1.903, 1.188, 15.049], [8.817, 3.318, 17.622], [3.872, 1.425, 16.07], [1.56, 5.584, 18.128], [6.836, 6.997, 18.349], [5.303, 4.484, 14.905], [1.866, 3.098, 17.695], [0.365, 0.732, 13.035], [2.161, 9.613, 15.366], [6.925, 1.941, 17.95], [2.736, 3.265, 14.869], [8.674, 2.94, 13.437], [1.471, 7.676, 13.137], [8.85, 7.372, 15.132], [1.937, 4.499, 16.122], [9.219, 9.327, 14.344], [8.548, 4.956, 12.74]]}, "structure_after_r2SCAN": {"cell_angstrom": [10.5, 10.5, 29.0], "elements": "O O Si O O O O O O Si Si O Si Si Si O O O Si O O O Si O O O Si Si O O Si O O O Si O Si O O Si O O O O O Si O Si O Si Si O O Si Si Si O O O O O Si O O O O Si Si O O O O Hf Hf O Hf O O Hf O Hf O O Hf Hf O Hf O Hf O O O O O O Hf O O O O O Hf O Hf O O Hf Hf O O Hf O O O O O O O O O Hf O O O O Hf O O Hf Hf Hf O O Hf O Hf Hf O O O O O Hf O O Zr Zr O O Tm O O O Tm O O O O Tm O O O Tm Zr O Zr", "tags": "1000010001111101010001000001111010010001110111011001110010010001001010101112121211112221212222111111221111212121222121221211221211112222222211221111111111111111111111", "positions_angstrom": [[5.398, 4.415, 10.162], [2.27, 1.735, 8.416], [4.449, 5.534, 6.219], [8.019, 7.15, 5.226], [8.524, 3.012, 6.45], [9.804, 4.523, 11.052], [5.318, 6.712, 5.478], [0.569, 9.319, 8.666], [6.514, 10.289, 7.716], [3.209, 1.026, 9.54], [0.42, 7.664, 12.115], [5.669, 8.489, 9.624], [1.116, 1.572, 11.734], [9.798, 10.138, 13.013], [6.81, 8.898, 8.534], [6.48, 2.092, 13.123], [5.598, 1.404, 5.853], [8.31, 9.052, 9.164], [6.651, 0.181, 6.118], [6.735, 7.722, 7.424], [9.37, 0.597, 7.87], [3.638, 0.18, 13.208], [8.494, 4.187, 7.563], [1.124, 5.967, 8.342], [9.398, 8.479, 6.917], [2.342, 7.92, 7.195], [1.857, 1.486, 6.828], [9.508, 3.188, 10.209], [3.819, 8.815, 11.573], [1.934, 2.838, 12.329], [7.949, 1.994, 12.453], [7.057, 4.287, 8.263], [4.132, 4.328, 12.281], [2.818, 5.676, 6.124], [5.484, 4.293, 8.608], [3.418, 2.574, 10.272], [4.62, 2.615, 6.351], [8.17, 0.663, 5.681], [8.886, 5.684, 7.147], [4.449, 7.787, 10.422], [10.309, 9.142, 11.827], [5.801, 5.686, 17.733], [1.88, 10.378, 6.596], [3.2, 7.118, 9.648], [10.614, 2.012, 10.564], [1.834, 6.225, 9.802], [4.791, 5.529, 7.814], [2.97, 3.663, 11.33], [5.068, 6.678, 11.398], [1.972, 9.331, 7.83], [1.638, 6.504, 6.875], [8.114, 2.578, 10.901], [8.515, 0.482, 12.497], [5.385, 5.122, 11.6], [9.27, 1.555, 6.546], [6.573, 7.714, 5.804], [0.772, 7.043, 10.679], [0.367, 1.914, 6.269], [4.869, 4.063, 5.619], [4.583, 0.526, 10.441], [4.868, 2.918, 7.953], [9.285, 6.987, 6.265], [3.149, 9.836, 8.822], [6.828, 5.077, 12.287], [9.59, 3.572, 8.591], [6.321, 9.27, 5.331], [3.714, 10.432, 11.637], [9.541, 9.507, 8.173], [2.205, 0.494, 10.991], [3.066, 2.214, 6.031], [2.212, 4.856, 10.552], [0.346, 6.641, 5.873], [5.85, 4.322, 19.368], [9.353, 4.515, 19.406], [11.128, 0.668, 19.936], [4.093, 0.777, 22.066], [7.614, 0.659, 19.986], [9.342, 9.869, 21.588], [6.042, 9.804, 19.473], [7.591, 7.464, 23.601], [11.089, 1.901, 17.878], [0.741, 4.613, 15.341], [11.15, 5.743, 19.999], [4.211, 1.683, 18.014], [11.092, 6.024, 22.078], [4.088, 4.65, 23.551], [9.346, 3.36, 23.174], [5.933, 0.516, 17.974], [5.844, 8.612, 23.172], [7.468, 7.263, 16.03], [2.344, 7.141, 21.785], [5.841, 1.895, 21.781], [5.843, 7.143, 21.783], [4.09, 9.901, 23.534], [7.625, 2.445, 15.716], [9.335, 10.048, 19.509], [11.077, 1.959, 15.835], [10.932, 7.573, 16.455], [9.451, 0.68, 17.88], [10.827, 8.709, 19.322], [11.091, 7.463, 23.6], [4.093, 6.024, 22.078], [4.073, 0.258, 19.808], [2.346, 4.261, 19.508], [3.813, 6.28, 16.138], [7.642, 3.357, 19.433], [7.592, 6.027, 22.075], [5.775, 6.339, 15.463], [11.096, 2.21, 23.594], [4.085, 3.132, 19.652], [9.342, 8.614, 23.172], [2.626, 8.14, 18.592], [9.347, 4.619, 21.595], [2.346, 1.894, 21.776], [2.338, 9.866, 21.587], [5.666, 3.089, 17.671], [7.595, 9.906, 23.544], [5.418, 8.177, 18.513], [5.848, 9.867, 21.588], [11.097, 4.653, 23.552], [2.175, 9.873, 19.44], [4.092, 2.207, 23.601], [7.496, 5.77, 19.955], [8.798, 5.161, 14.707], [5.838, 4.617, 21.595], [5.842, 3.36, 23.176], [7.847, 8.791, 19.18], [7.593, 4.653, 23.546], [4.026, 6.804, 18.135], [9.546, 3.392, 15.418], [0.72, 7.053, 18.248], [4.092, 5.738, 19.866], [9.341, 7.143, 21.783], [11.094, 0.775, 22.068], [7.592, 2.213, 23.597], [2.343, 8.61, 23.172], [7.592, 0.778, 22.069], [4.095, 7.461, 23.604], [11.092, 9.904, 23.543], [9.344, 1.894, 21.781], [9.399, 6.053, 18.126], [11.085, 3.256, 19.458], [2.345, 3.359, 23.174], [2.343, 4.615, 21.592], [5.056, 7.618, 14.179], [5.711, 2.634, 14.951], [3.334, 8.549, 13.907], [2.266, 0.606, 17.852], [9.73, 6.805, 12.854], [2.497, 1.124, 15.014], [9.482, 3.36, 17.495], [4.432, 1.327, 16.011], [2.222, 5.601, 17.962], [7.462, 7.025, 18.176], [5.879, 4.564, 14.793], [2.497, 3.125, 17.591], [0.568, 0.77, 13.04], [2.67, 9.534, 15.343], [7.602, 1.94, 17.828], [3.438, 3.241, 14.848], [9.01, 2.968, 13.319], [1.689, 7.677, 13.117], [9.443, 7.34, 15.074], [2.534, 4.521, 15.986], [9.568, 9.345, 14.352], [8.742, 5.01, 12.683]]}, "notes_on_the_results": {"known_limit": "Where our DFT code holds a lanthanide's 4f shell in the core, it uses pslibrary's PAW files with an added f projector. That projector was set by agreement with VASP, so a repeat in VASP isn't wholly independent. "}, "run_times": ["melt and quench of 2 cells with the learned potential PET-MAD, 64 runs (166 atoms): 2,627 to 6,850 s each on 4 vCPUs (AMD EPYC, Intel Xeon).", "r²SCAN relaxation in our DFT code, 128 runs (166 atoms): 137 to 1,995 s each on 16 vCPUs (AMD EPYC, Intel Xeon).", "HSE06 single point in our DFT code, 4 runs (166 atoms): 693 to 1,357 s each on 16 vCPUs (AMD EPYC, Intel Xeon)."]}